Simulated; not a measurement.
{"formula": "NaHgF3", "space_group": "P2_13", "property": "band gap", "method": {"name": "HSE06, without phonons or spin–orbit coupling, but for the values that name the coupling", "program": "dft", "known_error": "In our tests on 150 semiconductors to which it gave 1 to 4 eV, HSE06 missed the measured gap by 0.3 eV on average, and was up to about 1 eV too narrow in ionic ones."}, "notes": ["HSE06's band edges were sought on its k-mesh, at points where the ground state's bands lie at or near their edges, and where its own levels pointed to a narrower gap. So a place that symmetry doesn't fix is usually taken from those bands, and is only rough.", "The change that spin–orbit coupling makes to the gap is from HSE06 made self-consistent with it.", "In our tests on 16 gaps under 4 eV, HSE06 with the coupling was 0.2 eV narrower than measured on average, and it can be 1 eV narrower in an ionic crystal.", "Coordinates of k are in the reciprocal axes of the conventional cell."], "caution": "The crystal's structure or ground state is in some doubt; see the notes after the results.", "structure": {"cell": {"a": 6.731}, "sites": [["Na", "4a", 0.3655, 0.3655, 0.3655], ["Hg", "4a", 0.0885, 0.0885, 0.0885], ["F", "12b", 0.0284, 0.2679, 0.3744]], "relaxed_in": "r²SCAN", "starting_structure": "a calculated one from the Alexandria database"}, "values": {"band_gap_eV": 3.2, "gap_type": "indirect", "valence_top_at": "X", "conduction_bottom_at": "Γ", "least_direct_gap_eV": 3.49, "least_direct_gap_at": "near k = (0.06, 0.06, 0.06)", "band_gap_with_spin_orbit_eV": 3.06, "least_direct_gap_with_spin_orbit_eV": 3.35}, "ground_state": {"method": "r²SCAN", "program": "dft", "energy_above_hull_meV_per_atom": 20, "band_gap_eV": 1.92, "band_gap_with_spin_orbit_eV": 1.77, "magnetic_order": "none"}, "notes_on_the_results": {"notes": ["The remaining notes are on the crystal's structure and ground state.", "Another structure of this formula, one built by analogy with a form of NaCdF₃, in space group R3c, lies 7 meV per atom below the crystal."]}, "run_times": {"this_property": ["HSE06 single point with band energies, 2 runs (20 atoms): 32 s (3×3×3 k-mesh, bands at 2 k-points) and 38 s (32 k-points, bands at 1 k-point) on 16 vCPUs (Intel Xeon).", "HSE06+SOC single point with band energies (20 atoms, 3×3×3 k-mesh, bands at 2 k-points): 3.3 min on 32 vCPUs (Intel Xeon).", "Together these used 2.1 vCPU-hours."]}}